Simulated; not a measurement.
{"material": "amorphous SiO₂/largely crystalline HfO₂ with an oxide layer of 75% Sc and 25% Sm", "family": "dipole layers between amorphous silica and largely crystalline hafnia", "design": {"dopant": "Sm", "codopant": "Sc", "share": 75}, "added_cations_1e14_per_cm2": {"Sc": 5.44, "Sm": 1.81}, "method": "Learned potentials made this structure. NEP89 quenched the two films, and PET-MAD relaxed them, and then, with every mass set to 25 u, melted the middle of the stack at 5000 K, held it at 3200 K for 4.5 ps, cooled it to 1400 K in 9 ps and then to 100 K, and relaxed it. r²SCAN in our DFT code at 500 eV (PAW, Γ point, dipole correction) then relaxed it for up to 12 steps, towards 0.12 eV/Å. Atoms tagged 0 stayed where the potentials put them, and those tagged 2 moved as one body. The undoped stacks' and crystalline oxides' values were calculated beforehand in our DFT code, with the same PAW files. A threshold shift is the vacuum step of a blank, which is the same stack with a layer of HfO₂, less this stack's. The learned potential is poor for open 4f shells, so it melted Y in place of Sm, and only the DFT relaxation tells the two apart. There Sm is trivalent, with its 4f electrons held in the core, so their levels are left out of the gap.", "check_against_measurements": "This method missed its check: for six elements, differences between mean shifts were 0.32 V off, where 0.25 was allowed and predicting no change gives 0.44. That supports a large change's direction, and not its size. The other quantities are unchecked. Measured with Sc alone, in other stacks: −0.05 V for a whole film of its oxide, with fixed charge taken out (Adachi et al., ECS Transactions 11(4), 157, 2007). No measured shift was compared for Sm.", "limits": "There is no silicon channel, gate metal or fixed charge, and the layer was put at the interface by hand. The potentials have no explicit long-range electrostatics. PET-MAD's energies favour large dipoles more than r²SCAN's do, so it probably exaggerates differences between layers. The slab's free faces can set its gap. The melt's height is fixed by an assumed volume for each oxide, which the added thickness mostly repeats.", "note": "This is one small glass. Its step scatters from glass to glass by 0.6 to 1.2 V, depending on the layer, so only the mean of many is a prediction. A state's shares are as our DFT code divides it among the atoms, and another division would give other shares.", "caution": "Some of these results are doubtful; see the notes after them.", "zero_of_the_shifts": "The blank only adds HfO₂ to HfO₂, which should shift nothing, yet its vacuum step lies 0.26 ± 0.05 V from that of the stack with no layer, for an unknown cause. So the zero of these shifts is unsure by about that much, and those from the blank were mostly more negative than the measured ones. This layer's mean shift is negative from the blank and positive from the stack with no layer, so the calculation doesn't show which way it moves a threshold.", "threshold_shift_of_all_cells_V": {"mean": -0.193, "standard_error": 0.064, "cells": 128, "mean_from_the_stack_with_no_layer": 0.072}, "r2SCAN": {"vacuum_step_hafnia_less_silica_eV": -0.276, "slab_gap_eV": 3.505, "highest_filled_state_shares": {"O": 0.94, "Si": 0.0, "Hf": 0.06, "Sm": 0.0, "Sc": 0.0}, "lowest_empty_state_shares": {"O": 0.24, "Si": 0.01, "Hf": 0.06, "Sm": 0.0, "Sc": 0.68}, "threshold_shift_V": -1.579, "largest_force_left_eV_per_angstrom": 0.106, "dopants": {"Sc": {"effective_coordination_number": 4.92, "oxygen_bond_angstrom": 2.093, "share_of_its_oxygens_on_Si": 0.55, "share_of_its_oxygens_on_Hf": 0.55}, "Sm": {"effective_coordination_number": 5.81, "oxygen_bond_angstrom": 2.346, "share_of_its_oxygens_on_Si": 0.46, "share_of_its_oxygens_on_Hf": 0.77}}, "Si_O_Si_bridges": 39, "oxygens_on_one_Si": 18, "O_O_bonds": 0}, "structure_from_the_learned_potentials": {"cell_angstrom": [10.5, 10.5, 29.0], "elements": "O O O O O O O O O O Si O O Si O Si O Si Si Si O O Si O Si Si O O O O O O O O O Si Si Si Si O O O O Si Si Si Si O O O O O O Si O Si Si Si O Si Si O O O Si O O O O O O O Hf O O Hf O O O Hf Hf O Hf O Hf Hf Hf Hf O Hf O O Hf O O O Hf Hf Hf O O O O O O O O O O O O Hf Hf O Hf Hf O O O Hf O O Hf O O O O O Hf O O O O O O Hf O O Hf O O O O Hf Sm O O Sm O O O O O Sc Sc O O O Sc Sc Sc O Sc O", "tags": "00000010100110011001011100111000000101111111001101010010101110101011111111121122221111221121212211222221111222121122121111112121212212212211222211111111111111111111", "positions_angstrom": [[5.554, 1.892, 6.366], [6.562, 4.452, 5.858], [10.26, 9.547, 7.803], [0.335, 1.472, 8.922], [4.855, 10.169, 7.73], [3.696, 0.195, 5.39], [1.893, 3.409, 11.866], [0.95, 10.071, 5.476], [10.429, 8.303, 12.407], [6.982, 8.707, 7.831], [5.445, 3.518, 6.66], [6.121, 5.553, 17.465], [5.011, 10.12, 12.59], [2.313, 3.588, 6.294], [0.058, 5.784, 8.069], [3.395, 7.635, 9.765], [1.817, 8.275, 15.847], [0.138, 5.9, 6.454], [1.889, 1.726, 8.526], [6.712, 4.132, 16.904], [4.656, 7.613, 8.635], [1.905, 7.476, 9.122], [3.185, 8.423, 16.773], [7.805, 3.91, 10.084], [2.177, 0.62, 5.85], [10.296, 10.442, 9.132], [7.872, 4.006, 12.89], [1.965, 9.758, 12.837], [9.898, 3.299, 11.31], [8.821, 9.131, 5.772], [3.919, 3.954, 6.202], [5.776, 3.847, 8.25], [0.394, 7.495, 6.104], [2.238, 0.575, 7.458], [6.264, 9.827, 5.59], [5.118, 9.005, 11.452], [7.304, 8.705, 6.218], [3.16, 2.642, 11.19], [1.419, 5.899, 9.068], [0.236, 5.147, 13.03], [8.841, 0.065, 9.873], [5.791, 5.585, 9.875], [3.622, 8.889, 10.75], [4.209, 5.172, 9.975], [7.601, 5.665, 6.3], [6.919, 4.729, 9.054], [8.669, 0.361, 11.458], [7.791, 9.882, 12.38], [7.612, 5.646, 7.922], [3.6, 6.41, 10.853], [9.173, 5.46, 5.853], [10.132, 0.449, 12.18], [2.057, 3.175, 7.841], [10.387, 9.056, 6.26], [0.78, 9.738, 10.26], [5.102, 0.3, 6.246], [6.266, 7.252, 13.658], [5.566, 8.991, 8.596], [2.957, 5.229, 8.826], [0.664, 9.681, 11.896], [8.306, 3.341, 11.519], [7.103, 7.134, 5.763], [5.213, 6.351, 14.471], [1.957, 2.213, 5.427], [0.582, 4.321, 11.675], [1.336, 4.87, 5.944], [5.977, 9.407, 10.118], [4.23, 9.247, 15.88], [4.213, 3.749, 10.686], [0.834, 5.392, 10.483], [2.741, 1.724, 9.904], [7.782, 1.758, 11.662], [4.193, 2.006, 16.376], [0.53, 3.603, 17.082], [9.094, 1.424, 17.449], [1.32, 7.455, 22.078], [5.722, 0.949, 17.355], [7.97, 10.162, 19.508], [8.319, 6.09, 23.554], [10.07, 4.79, 23.183], [4.822, 2.206, 22.081], [4.822, 6.087, 23.55], [9.239, 3.274, 18.285], [10.317, 9.594, 17.972], [1.976, 3.417, 18.458], [10.057, 6.354, 19.446], [6.568, 10.039, 23.18], [6.572, 4.794, 23.181], [2.557, 1.797, 15.095], [6.521, 1.214, 19.328], [6.568, 8.566, 21.788], [8.618, 4.863, 19.296], [1.319, 2.204, 22.082], [8.302, 7.412, 19.965], [1.318, 8.895, 23.603], [8.318, 0.837, 23.558], [6.772, 8.581, 19.259], [9.981, 0.458, 19.368], [10.068, 10.041, 23.181], [3.071, 3.316, 21.797], [10.07, 3.316, 21.795], [8.317, 8.896, 23.6], [4.823, 3.646, 23.607], [4.772, 1.895, 20.021], [3.031, 8.955, 18.283], [5.248, 7.109, 19.794], [3.137, 3.8, 16.757], [4.816, 0.837, 23.553], [10.07, 8.566, 21.791], [3.07, 8.568, 21.791], [1.34, 5.09, 19.216], [8.319, 7.454, 22.076], [4.159, 5.388, 15.825], [4.26, 4.638, 19.354], [4.819, 7.455, 22.076], [3.071, 4.79, 23.183], [0.417, 2.427, 19.324], [1.32, 6.086, 23.551], [9.602, 9.648, 15.14], [6.077, 5.184, 19.528], [10.018, 6.743, 17.547], [6.686, 8.64, 14.447], [6.165, 9.933, 15.982], [5.292, 9.924, 19.566], [8.32, 3.647, 23.608], [1.175, 7.48, 20.036], [10.067, 6.038, 21.595], [7.477, 0.773, 14.926], [8.32, 2.204, 22.083], [6.88, 8.698, 17.317], [1.319, 3.644, 23.61], [3.062, 0.788, 21.596], [8.385, 2.097, 19.924], [3.07, 6.039, 21.597], [10.065, 0.788, 21.598], [3.301, 0.189, 19.502], [4.819, 8.895, 23.604], [6.567, 0.789, 21.597], [10.396, 8.349, 16.529], [6.784, 3.26, 18.301], [1.317, 0.836, 23.555], [6.571, 6.039, 21.593], [6.572, 3.317, 21.794], [3.068, 10.042, 23.181], [1.328, 7.017, 13.76], [2.491, 5.314, 14.726], [1.39, 0.079, 19.859], [3.024, 6.606, 19.335], [8.197, 4.159, 16.278], [5.008, 0.961, 14.78], [10.083, 2.941, 14.668], [10.002, 6.995, 14.807], [5.509, 3.638, 15.886], [1.415, 3.5, 15.238], [3.334, 0.499, 13.652], [7.747, 6.586, 13.561], [3.575, 6.833, 17.057], [3.023, 1.541, 18.022], [9.315, 1.187, 15.491], [8.966, 4.866, 14.304], [8.805, 8.413, 13.726], [3.862, 1.854, 12.365], [6.439, 0.871, 13.24], [5.67, 7.668, 12.192]]}, "structure_after_r2SCAN": {"cell_angstrom": [10.5, 10.5, 29.0], "elements": "O O O O O O O O O O Si O O Si O Si O Si Si Si O O Si O Si Si O O O O O O O O O Si Si Si Si O O O O Si Si Si Si O O O O O O Si O Si Si Si O Si Si O O O Si O O O O O O O Hf O O Hf O O O Hf Hf O Hf O Hf Hf Hf Hf O Hf O O Hf O O O Hf Hf Hf O O O O O O O O O O O O Hf Hf O Hf Hf O O O Hf O O Hf O O O O O Hf O O O O O O Hf O O Hf O O O O Hf Sm O O Sm O O O O O Sc Sc O O O Sc Sc Sc O Sc O", "tags": "00000010100110011001011100111000000101111111001101010010101110101011111111121122221111221121212211222221111222121122121111112121212212212211222211111111111111111111", "positions_angstrom": [[5.554, 1.892, 6.366], [6.562, 4.452, 5.858], [10.26, 9.547, 7.803], [0.335, 1.472, 8.922], [4.855, 10.169, 7.73], [3.696, 0.195, 5.39], [1.899, 3.304, 11.926], [0.95, 10.071, 5.476], [10.279, 8.339, 12.232], [6.982, 8.707, 7.831], [5.445, 3.518, 6.66], [6.034, 5.739, 17.196], [4.943, 10.07, 12.632], [2.313, 3.588, 6.294], [0.058, 5.784, 8.069], [3.386, 7.641, 9.757], [1.682, 8.454, 15.685], [0.138, 5.9, 6.454], [1.889, 1.726, 8.526], [6.606, 4.313, 16.663], [4.656, 7.613, 8.635], [1.889, 7.463, 9.132], [3.088, 8.644, 16.523], [7.866, 3.926, 10.014], [2.177, 0.62, 5.85], [10.296, 10.442, 9.132], [7.833, 4.022, 12.781], [1.851, 9.726, 12.818], [9.916, 3.247, 11.264], [8.821, 9.131, 5.772], [3.919, 3.954, 6.202], [5.776, 3.847, 8.25], [0.394, 7.495, 6.104], [2.238, 0.575, 7.458], [6.264, 9.827, 5.59], [5.098, 9.045, 11.421], [7.304, 8.705, 6.218], [3.188, 2.611, 11.19], [1.435, 5.88, 9.054], [0.241, 5.106, 12.984], [8.819, 0.048, 9.81], [5.795, 5.573, 9.885], [3.595, 8.905, 10.729], [4.204, 5.184, 9.964], [7.601, 5.665, 6.3], [6.919, 4.729, 9.054], [8.565, 0.361, 11.382], [7.635, 9.916, 12.256], [7.612, 5.646, 7.922], [3.587, 6.415, 10.84], [9.173, 5.46, 5.853], [10.022, 0.463, 12.126], [2.057, 3.175, 7.841], [10.387, 9.056, 6.26], [0.804, 9.777, 10.234], [5.102, 0.3, 6.246], [6.212, 7.252, 13.52], [5.566, 8.991, 8.596], [2.989, 5.251, 8.78], [0.566, 9.709, 11.847], [8.323, 3.338, 11.45], [7.103, 7.134, 5.763], [5.108, 6.345, 14.219], [1.957, 2.213, 5.427], [0.605, 4.246, 11.662], [1.336, 4.87, 5.944], [5.931, 9.502, 10.09], [4.04, 9.501, 15.531], [4.178, 3.769, 10.684], [0.908, 5.289, 10.456], [2.752, 1.723, 9.892], [7.726, 1.789, 11.519], [4.098, 2.178, 16.229], [0.369, 3.781, 16.789], [8.914, 1.584, 17.218], [1.243, 7.692, 21.87], [5.59, 1.083, 17.157], [7.894, 10.375, 19.34], [8.243, 6.326, 23.346], [9.993, 5.027, 22.975], [4.745, 2.442, 21.874], [4.745, 6.323, 23.343], [9.046, 3.43, 18.028], [10.206, 9.784, 17.756], [1.749, 3.543, 18.163], [9.98, 6.51, 19.257], [6.491, 10.275, 22.972], [6.496, 5.03, 22.973], [2.463, 1.895, 14.934], [6.421, 1.42, 19.128], [6.492, 8.803, 21.581], [8.478, 5.037, 19.096], [1.242, 2.441, 21.875], [8.206, 7.588, 19.749], [1.242, 9.132, 23.396], [8.241, 1.074, 23.35], [6.692, 8.818, 19.07], [9.884, 0.638, 19.177], [9.991, 10.277, 22.974], [2.994, 3.552, 21.589], [9.993, 3.553, 21.587], [8.24, 9.132, 23.393], [4.746, 3.883, 23.4], [4.679, 2.104, 19.8], [2.992, 9.199, 18.021], [5.225, 7.367, 19.584], [3.046, 3.966, 16.594], [4.74, 1.073, 23.345], [9.993, 8.802, 21.583], [2.993, 8.804, 21.583], [1.236, 5.229, 18.99], [8.242, 7.691, 21.868], [4.084, 5.515, 15.658], [4.394, 4.869, 19.258], [4.742, 7.691, 21.869], [2.994, 5.027, 22.976], [0.229, 2.59, 19.056], [1.244, 6.322, 23.344], [9.446, 9.736, 14.958], [6.163, 5.488, 19.345], [9.868, 6.886, 17.361], [6.605, 8.6, 14.37], [6.065, 10.091, 15.732], [5.209, 10.136, 19.395], [8.244, 3.884, 23.4], [1.073, 7.665, 19.814], [9.99, 6.274, 21.388], [7.34, 0.873, 14.652], [8.243, 2.44, 21.875], [6.783, 8.945, 17.128], [1.242, 3.88, 23.403], [2.986, 1.025, 21.389], [8.27, 2.315, 19.717], [2.993, 6.276, 21.389], [9.989, 1.024, 21.39], [3.221, 0.396, 19.311], [4.743, 9.131, 23.396], [6.49, 1.025, 21.389], [10.264, 8.493, 16.361], [6.738, 3.41, 18.023], [1.24, 1.072, 23.348], [6.495, 6.275, 21.386], [6.496, 3.554, 21.586], [2.992, 10.278, 22.974], [1.327, 7.165, 13.607], [2.438, 5.404, 14.549], [1.304, 0.282, 19.653], [2.992, 6.77, 19.095], [8.096, 4.33, 16.036], [4.926, 1.171, 14.63], [10.0, 2.946, 14.454], [9.912, 7.088, 14.647], [5.414, 3.774, 15.673], [1.305, 3.601, 14.941], [3.258, 0.46, 13.683], [7.688, 6.588, 13.41], [3.554, 7.079, 16.758], [2.886, 1.73, 17.838], [9.179, 1.277, 15.275], [8.903, 5.003, 14.163], [8.681, 8.466, 13.578], [3.977, 1.796, 12.294], [6.204, 1.087, 13.02], [5.685, 7.682, 12.037]]}, "notes_on_the_results": {"known_limit": "Where our DFT code holds a lanthanide's 4f shell in the core, it uses pslibrary's PAW files with an added f projector. That projector was set by agreement with VASP, so a repeat in VASP isn't wholly independent. "}, "run_times": ["melt and quench of 2 cells with the learned potential PET-MAD, 64 runs (164 atoms): 2,531 to 5,647 s each on 4 vCPUs (AMD EPYC, Intel Xeon).", "r²SCAN relaxation in our DFT code, 128 runs (164 atoms): 131 to 772 s each on 16 vCPUs (AMD EPYC, Intel Xeon).", "HSE06 single point in our DFT code, 4 runs (164 atoms): 539 to 1,003 s each on 16 vCPUs (AMD EPYC, Intel Xeon)."]}